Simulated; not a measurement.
{"formula": "Y7Pt2Bi2", "space_group": "Imm2", "property": "orbital make-up of the electronic states", "method": {"name": "r²SCAN, with Löwdin's projections of the states", "program": "our DFT code", "known_error": "In our tests on 61 crystals, our DFT code and VASP agreed within 0.05 eV on a centre and 1 point on a share nine times in ten, but another choice of orbitals often changes a share by 10 to 60% of itself, and typically moves a centre by 0.1 eV, or by 0.3 for an early metal's d and 0.7 for a metal's p."}, "notes": ["Our DFT code projects the states on free atoms' orbitals, made orthogonal by Löwdin's method, and our own script averages over energy, so counts and shares are approximate.", "A shell's centre is the mean energy of the middle 80% of its filled states, over all its element's atoms, and its marks are the means around their 10% and 90% points. Its count includes its share of the bonds, so a formally empty shell has one too.", "Energies are from the Fermi level, and states are counted down to −12 eV, or −17 for Y 4d, Bi 6s and Bi 6p. A shell may have gaps between its marks, so its centre is a mean and needn't be a level. Weight in a distant band can pull a mark far out, and the centre too.", "Densities of states are of both spins, and are converged to about 5%, except beside narrow peaks and in dips. Those at the Fermi level are averaged over about 0.1 eV, so beside a steep edge they take in its tail.", "The rest of the states lies in shells that aren't named, such as most elements' outer s, or in no orbital, as between the atoms. Most metals' empty p shells aren't projected on, so their neighbours' counts and shares take in part of that weight.", "The d shell of Y is wide enough to take in part of the neighbours' states, so its weight in the filled states and at the Fermi level can be too high.", "These states are calculated without spin–orbit coupling, which would split Bi 6p and Pt 5d.", "The remaining notes are on the crystal's structure and ground state.", "r²SCAN can give a metal moments that are too large, or that the real one lacks, and can choose the wrong order."], "values": {"filled_shells": {"Y 4d": {"electrons_per_atom": 2.0, "centre_eV": -1.88, "lower_mark_eV": -4.5, "upper_mark_eV": -0.2}, "Pt 5d": {"electrons_per_atom": 8.9, "centre_eV": -3.52, "lower_mark_eV": -4.0, "upper_mark_eV": -3.0}, "Bi 6s": {"electrons_per_atom": 1.6, "centre_eV": -11.08, "lower_mark_eV": -11.5, "upper_mark_eV": -9.6}, "Bi 6p": {"electrons_per_atom": 3.9, "centre_eV": -2.58, "lower_mark_eV": -4.0, "upper_mark_eV": -0.9}}, "states_at_the_fermi_level_per_eV_per_atom": 0.73, "mean_states_per_eV_per_atom_in_ranges_from_the_fermi_level": {"−1.5 to 0 eV": 0.7, "−0.3 to 0 eV": 0.68, "0 to 0.3 eV": 0.63, "0 to 1.5 eV": 0.87}, "shares_at_the_fermi_level_percent": {"Y 4d": 77, "Pt 5d": 3, "Bi 6p": 3, "the rest": 16}, "states_at_the_fermi_level_per_eV_per_atom_of_its_element": {"Y 4d": 0.88, "Pt 5d": 0.14, "Bi 6s": 0.011, "Bi 6p": 0.11}}, "structure": {"cell": {"a": 4.029, "b": 15.884, "c": 9.7}, "sites": [["Y", "2a", 0, 0, 0], ["Y", "4d", 0, 0.1267, 0.411], ["Y", "4d", 0, 0.3126, 0.6195], ["Y", "4d", 0, 0.3564, 0.2646], ["Pt", "4d", 0, 0.2392, 0.923], ["Bi", "2a", 0, 0, 0.6645], ["Bi", "2b", 0, 0.5, 0.7522]], "relaxed_in": "r²SCAN", "starting_structure": "a calculated one from the Alexandria database"}, "ground_state": {"method": "r²SCAN", "program": "our DFT code", "energy_above_hull_meV_per_atom": 56, "magnetic_order": "antiferromagnetic"}, "notes_on_the_results": {"notes": ["Within 1.5 eV of the Fermi level the density of states, per eV and atom and averaged over about 0.1 eV, is highest (1.15) at +1.30 eV. Within 1.5 eV of the Fermi level it is lowest (0.29) at the lower end of that range."]}, "run_times": {"this_property": ["Our DFT code, r²SCAN single point with density of states (22 atoms, 108 k-points, 560-point k-mesh for the density of states, spin-polarised): 4.9 min on 16 vCPUs (AMD EPYC)."]}}